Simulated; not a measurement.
{"formula": "NaFeBr4", "space_group": "Pnma", "property": "orbital make-up of the electronic states", "method": {"name": "r²SCAN+U+rVV10 (U = 2.5 eV on Fe), with Löwdin's projections of the states", "program": "our DFT code", "known_error": "In our tests on eleven compounds of Cr to Ni, VASP's U, which acts on other orbitals than our DFT code's, gave the d states 1 to 9 points more of the valence edge, in one made the lowest empty state another band's, and moved the d states' centre up by up to 0.4 eV and the anion's p down by up to 0.6 in the five where those were compared, while another choice of orbitals often changes a share by 10 to 60% of itself."}, "notes": ["Our DFT code projects the states on free atoms' orbitals, made orthogonal by Löwdin's method, and our own script averages over energy, so counts and shares are approximate.", "A shell's centre is the mean energy of the middle 80% of its filled states, over all its element's atoms, and its marks are the means around their 10% and 90% points. Its count includes its share of the bonds, so a formally empty shell has one too.", "Energies are from the valence-band top, and states are counted down to −12 eV, or −17 for Br 4p. A shell may have gaps between its marks, so its centre is a mean and needn't be a level. Weight in a distant band can pull a mark far out, and the centre too.", "The U lowers the filled states of the shell that it acts on and raises the empty ones, so these figures depend on its size.", "The shares of the highest filled and the lowest empty state are means over any states that are degenerate with them. Those within 0.3 eV can differ, since a flatter band nearby can outweigh that state.", "The rest of the states lies in shells that aren't named, such as most elements' outer s, or in no orbital, as between the atoms. Most metals' empty p shells aren't projected on, so their neighbours' counts and shares take in part of that weight.", "These states are calculated without spin–orbit coupling, which would split Br 4p.", "The remaining notes are on the crystal's structure and ground state.", "In our tests on five chlorides and bromides, the gap in r²SCAN with a U was up to 1.5 eV too narrow.", "r²SCAN+U+rVV10 can choose the wrong magnetic order, or give one to a crystal that really has none."], "structure": {"cell": {"a": 13.662, "b": 7.413, "c": 7.337}, "sites": [["Na", "4c", 0.1543, 0.25, 0.0486], ["Fe", "4c", 0.3988, 0.25, 0.2993], ["Br", "4c", 0.038, 0.25, 0.385], ["Br", "4c", 0.4496, 0.25, 0.6062], ["Br", "8d", 0.2023, 0.4984, 0.7354]], "relaxed_in": "r²SCAN+U+rVV10 (U = 2.5 eV on Fe)", "starting_structure": "a calculated one from the Materials Project"}, "values": {"filled_shells": {"Fe 3d": {"electrons_per_atom": 5.9, "centre_eV": -5.3, "lower_mark_eV": -6.0, "upper_mark_eV": -1.3}, "Br 4p": {"electrons_per_atom": 5.5, "centre_eV": -1.31, "lower_mark_eV": -2.8, "upper_mark_eV": -0.3}}, "shares_within_0.3_eV_of_the_valence_band_top_percent": {"Br 4p": 96, "Fe 3d": 4, "the rest": 1}, "shares_within_0.3_eV_of_the_conduction_band_bottom_percent": {"Fe 3d": 77, "Br 4p": 20, "the rest": 2}, "shares_of_the_highest_filled_state_percent": {"Br 4p": 95, "Fe 3d": 5, "the rest": 1}, "shares_of_the_lowest_empty_state_percent": {"Fe 3d": 74, "Br 4p": 23, "the rest": 3}}, "ground_state": {"method": "r²SCAN+U+rVV10", "program": "our DFT code", "energy_above_hull_meV_per_atom": 22, "magnetic_order": "antiferromagnetic"}, "run_times": {"this_property": ["Our DFT code, r²SCAN+U+rVV10 single point with density of states (48 atoms, 3×3×3 k-mesh, 144-point k-mesh for the density of states, spin-polarised): 7.3 min on 16 vCPUs (Intel Xeon)."]}}